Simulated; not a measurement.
{"series": "added N (1/16 for each (1×1) cell), on bare fcc (100) faces of the class: metal", "what_changes": "the material, and with it the slab's cell and thickness", "about": "These values are gathered from the members' own records, and the series may have further members that aren't given here. A pair of members is compared in the methods that have both. The methods disagree on it if two put it in opposite orders, each by more than any stated margin, and it's otherwise too close to tell if one is within that margin. Signs are counted likewise. A percentage is null where the mean size is within the margin. Agreement between methods doesn't show that they're right.", "quantities": [{"quantity": "the mean energy of 1/2 N₂(g) → N(surface), in eV", "methods_and_checks": [{"for": ["bare Ag(100), at 0.8 per nm²", "bare Al(100), at 0.8 per nm²", "bare Au(100), at 0.7 per nm²", "bare Cu(100), at 1.0 per nm²", "bare Ir(100), at 0.9 per nm²", "bare Rh(100), at 0.9 per nm²"], "about": "r²SCAN+rVV10, on the lowest structures that a search on learned potentials and DFT's relaxations found. A mean or a change counts from the starting surface. RPBE and rev-vdW-DF2 are single points on the r²SCAN+rVV10 structures and lattice, and of those only rev-vdW-DF2 has dispersion. The cell keeps the untreated lattice, so a modified layer can be strained. Energies have no zero-point, thermal or spin–orbit terms, and none is a barrier. Against measurements, r²SCAN+rVV10 overbound atoms on metals by a mean 12% of their bonds (28% for halogens), where RPBE erred by 5%, and its shifts of levels were off by 38%. Both missed our marks."}, {"for": ["bare Ni(100), at 1.0 per nm²"], "about": "r²SCAN+rVV10, on the lowest structures that a search on learned potentials and DFT's relaxations found. A mean or a change counts from the starting surface. The cell keeps the untreated lattice, so a modified layer can be strained. Energies have no zero-point, thermal or spin–orbit terms, and none is a barrier. Against measurements, r²SCAN+rVV10 overbound atoms on metals by a mean 12% of their bonds (28% for halogens), where RPBE erred by 5%, and its shifts of levels were off by 38%. Both missed our marks."}], "members": [{"member": "bare Ag(100), at 0.8 per nm²", "note": "The added atoms lie on the surface, and break none of its back bonds.", "r²SCAN+rVV10": 2.26, "RPBE": 2.88, "rev-vdW-DF2": 2.36}, {"member": "bare Al(100), at 0.8 per nm²", "note": "Back bonds broken in the cell: 1. Added atoms that lie beneath a neighbour: 1.", "r²SCAN+rVV10": -1.2, "RPBE": -0.47, "rev-vdW-DF2": -1.23}, {"member": "bare Au(100), at 0.7 per nm²", "note": "The added atoms lie on the surface, and break none of its back bonds.", "r²SCAN+rVV10": 2.77, "RPBE": 3.11, "rev-vdW-DF2": 2.72}, {"member": "bare Cu(100), at 1.0 per nm²", "note": "The added atoms lie on the surface, and break none of its back bonds.", "r²SCAN+rVV10": 0.18, "RPBE": 0.99, "rev-vdW-DF2": 0.48}, {"member": "bare Ir(100), at 0.9 per nm²", "note": "The added atoms lie on the surface, and break none of its back bonds.", "r²SCAN+rVV10": -0.28, "RPBE": 0.2, "rev-vdW-DF2": -0.2}, {"member": "bare Ni(100), at 1.0 per nm²", "note": "The added atoms lie on the surface, and break none of its back bonds. Its own record lists a doubt.", "r²SCAN+rVV10": -1.19, "RPBE": -0.56, "rev-vdW-DF2": -1.09}, {"member": "bare Rh(100), at 0.9 per nm²", "note": "The added atoms lie on the surface, and break none of its back bonds. Its own record lists a doubt.", "r²SCAN+rVV10": -0.71, "RPBE": -0.14, "rev-vdW-DF2": -0.59}], "agreement": {"margin": 0.03, "RPBE against r²SCAN+rVV10": {"on_each_member's_sign": {"agree": 6, "disagree": 1}, "on_each_pair's_order": {"agree": 20, "disagree": 0, "too_close_to_tell": 1}, "mean_difference": 0.597, "mean_absolute_difference_as_percent_of_the_mean_size": 48.7, "mean_absolute_difference_in_changes_between_members_as_percent_of_their_mean_size": 10.0}, "rev-vdW-DF2 against r²SCAN+rVV10": {"on_each_member's_sign": {"agree": 7, "disagree": 0}, "on_each_pair's_order": {"agree": 20, "disagree": 0, "too_close_to_tell": 1}, "mean_difference": 0.0886, "mean_absolute_difference_as_percent_of_the_mean_size": 9.1, "mean_absolute_difference_in_changes_between_members_as_percent_of_their_mean_size": 7.0}}}, {"quantity": "the change of the work function, in eV", "methods_and_checks": [{"for": ["bare Ag(100), at 0.8 per nm²", "bare Au(100), at 0.7 per nm²", "bare Cu(100), at 1.0 per nm²", "bare Ir(100), at 0.9 per nm²", "bare Rh(100), at 0.9 per nm²"], "about": "r²SCAN+rVV10, on the lowest structures that a search on learned potentials and DFT's relaxations found. A mean or a change counts from the starting surface. RPBE and rev-vdW-DF2 are single points on the r²SCAN+rVV10 structures and lattice, and of those only rev-vdW-DF2 has dispersion. The cell keeps the untreated lattice, so a modified layer can be strained. Energies have no zero-point, thermal or spin–orbit terms, and none is a barrier. Against measurements, r²SCAN+rVV10 overbound atoms on metals by a mean 12% of their bonds (28% for halogens), where RPBE erred by 5%, and its shifts of levels were off by 38%. Both missed our marks."}, {"for": ["bare Al(100), at 0.8 per nm²"], "about": "r²SCAN+rVV10, on the lowest structures that a search on learned potentials and DFT's relaxations found. A mean or a change counts from the starting surface. RPBE and rev-vdW-DF2 are single points on the r²SCAN+rVV10 structures and lattice, and of those only rev-vdW-DF2 has dispersion. The cell keeps the untreated lattice, so a modified layer can be strained. Energies have no zero-point, thermal or spin–orbit terms, and none is a barrier. Against measurements, r²SCAN+rVV10 overbound atoms on metals by a mean 12% of their bonds (28% for halogens), where RPBE erred by 5%, and its shifts of levels were off by 38%. Both missed our marks. A rebuilt layer's shift of levels depends on the structure that its search ended in, which all the methods share. In 76 such layers a second search moved it by a mean 22% (0.24 eV) in r²SCAN+rVV10, and by up to 2 eV, with a change of sign. It moved 78 plain overlayers' shifts by a mean 4%, and seven of those by 0.05 to 0.5 eV."}, {"for": ["bare Ni(100), at 1.0 per nm²"], "about": "r²SCAN+rVV10, on the lowest structures that a search on learned potentials and DFT's relaxations found. A mean or a change counts from the starting surface. The cell keeps the untreated lattice, so a modified layer can be strained. Energies have no zero-point, thermal or spin–orbit terms, and none is a barrier. Against measurements, r²SCAN+rVV10 overbound atoms on metals by a mean 12% of their bonds (28% for halogens), where RPBE erred by 5%, and its shifts of levels were off by 38%. Both missed our marks."}], "members": [{"member": "bare Ag(100), at 0.8 per nm²", "r²SCAN+rVV10": 0.14, "RPBE": 0.13, "rev-vdW-DF2": 0.13}, {"member": "bare Al(100), at 0.8 per nm²", "r²SCAN+rVV10": -0.02, "RPBE": -0.02, "rev-vdW-DF2": -0.02}, {"member": "bare Au(100), at 0.7 per nm²", "r²SCAN+rVV10": 0.15, "RPBE": 0.14, "rev-vdW-DF2": 0.13}, {"member": "bare Cu(100), at 1.0 per nm²", "r²SCAN+rVV10": 0.1, "RPBE": 0.08, "rev-vdW-DF2": 0.09}, {"member": "bare Ir(100), at 0.9 per nm²", "r²SCAN+rVV10": -0.01, "RPBE": 0.0, "rev-vdW-DF2": 0.0}, {"member": "bare Ni(100), at 1.0 per nm²", "note": "Its own record lists a doubt.", "r²SCAN+rVV10": 0.05, "RPBE": 0.05, "rev-vdW-DF2": 0.06}, {"member": "bare Rh(100), at 0.9 per nm²", "note": "Its own record lists a doubt.", "r²SCAN+rVV10": 0.05, "RPBE": 0.04, "rev-vdW-DF2": 0.04}], "agreement": {"margin": 0.03, "RPBE against r²SCAN+rVV10": {"on_each_member's_sign": {"agree": 5, "disagree": 0, "too_close_to_tell": 2}, "on_each_pair's_order": {"agree": 17, "disagree": 0, "too_close_to_tell": 4}, "mean_difference": -0.00571, "mean_absolute_difference_as_percent_of_the_mean_size": 11.5, "mean_absolute_difference_in_changes_between_members_as_percent_of_their_mean_size": 14.0}, "rev-vdW-DF2 against r²SCAN+rVV10": {"on_each_member's_sign": {"agree": 5, "disagree": 0, "too_close_to_tell": 2}, "on_each_pair's_order": {"agree": 17, "disagree": 0, "too_close_to_tell": 4}, "mean_difference": -0.00429, "mean_absolute_difference_as_percent_of_the_mean_size": 13.5, "mean_absolute_difference_in_changes_between_members_as_percent_of_their_mean_size": 16.3}}}]}